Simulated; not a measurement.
{"formula": "Li2TaNbIr2Al2", "space_group": "P-4m2", "property": "Mössbauer parameters", "of": {"nucleus": "193Ir"}, "method": {"name": "r²SCAN", "program": "dft", "known_error": "These runs use's own PAW data, which differ from the ground state's."}, "notes": ["Spin–orbit coupling is left out, which can move the gradients at and beside Ta and Ir. In our tests it moved some heavy elements' by next to nothing, and Bi's in Bi₂Se₃ by over half.", "Where the asymmetry is near 1, the signs and Vzz's axis say little.", "The remaining notes are on the crystal's structure and ground state.", "In an intermetallic compound, boride, carbide or silicide of a transition metal, the gap in r²SCAN can be too wide as well as too narrow."], "values": {"sites": {"Ir": {"isomer_shift_mm_per_s": 1.52, "quadrupole_splitting_mm_per_s": 0.14, "Vzz_1e21_V_per_m2": 0.78, "asymmetry": 1.0}}}, "structure": {"cell": {"a": 4.337, "c": 6.134}, "sites": [["Li", "2g", 0, 0.5, 0.2508], ["Ta", "1a", 0, 0, 0], ["Nb", "1c", 0.5, 0.5, 0.5], ["Ir", "2g", 0, 0.5, 0.7514], ["Al", "1b", 0.5, 0.5, 0], ["Al", "1d", 0, 0, 0.5]], "relaxed_in": "r²SCAN", "starting_structure": "a calculated one from the Open Quantum Materials Database"}, "ground_state": {"method": "r²SCAN", "program": "dft", "energy_above_hull_meV_per_atom": 0, "magnetic_order": "none"}, "notes_on_the_results": {"notes": ["The parameters are for atoms at rest. Velocities are for the γ ray of 73 keV. The splitting has the sign of eQVzz, for the ground level's tabulated quadrupole moment Q of +751 mb (Stone, IAEA, INDC(NDS)-0833, 2021).", "At Ir the asymmetry is so near 1 that the quadrupole splitting and Vzz have no sign.", "By Löwdin's projections in the DFT code, Ir's d orbitals hold 7.96 electrons, and dxy + dx²−y² − (dxz + dyz)/2 − dz² is 0.00, with z along the axis of Vzz. These counts move charge from anions to cations, so they compare only between sites with like neighbours, and to about 0.03 electron. A positive imbalance makes Vzz more positive, but uneven p orbitals, which aren't counted, often outweigh it.", "The isomer shift is against Ir metal, from the density at the nucleus by a straight line that is fitted to the measured shifts of 7 sites. So few sites make the known error itself unsure, and five of them are complex ions, which we calculated in salts of our own choice."]}, "run_times": {"this_property": ["r²SCAN single point with electric field gradients (8 atoms, 360 k-points): 21 s on 4 vCPUs (Intel Xeon).", "r²SCAN single point (8 atoms, 360 k-points): 16 s on 4 vCPUs (Intel Xeon).", "Together these used 2.5 vCPU-minutes."]}}